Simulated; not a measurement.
{"formula": "CsFe3(SeO3)2F6", "space_group": "P-3m1", "property": "lattice thermal conductivity", "of": {"temperature_K": 600}, "method": {"name": "the phonons' Boltzmann equation with three-phonon, four-phonon and isotope scattering but none by spins, and wave-like tunnelling between branches, on forces from r²SCAN+U", "program": "The DFT code, phono3py 4.13 and FourPhonon 1.3, with our own scripts for the force constants", "known_error": "In our tests near 300 K, some in PBEsol, crystals that were too anharmonic for this method or had imaginary modes came out at 0.3 to 4 times the measured value."}, "notes": ["The crystal is taken as perfectly ordered, and any mixing of its elements on one kind of site, as in a solid solution, would usually lower the conductivity, and greatly if their masses differ widely.", "The forces are those of the ferrimagnetic state that was calculated, at 0 K. Heat that the spins carry is left out, and so is their scattering of phonons. That scattering would lower the lattice's part, above all where the spins are disordered. In our test at 300 K, MnF₂, MnO and MnTe, and NiO and Fe₂O₃ with a U, came out at 0.7 to 1.4 times their measured conductivities, but Cr₂O₃ at 3.4 times.", "An element's sites are numbered in the order in which the structure lists them.", "Wavevectors q are in the reciprocal axes of the conventional cell.", "The remaining notes are on the crystal's structure and ground state.", "In our tests on oxides, the gap in r²SCAN with a U missed measured ones by 0.5 eV on average, and was about as often too wide as too narrow.", "r²SCAN+U can choose the wrong magnetic order, or give one to a crystal that really has none."], "caution": "Some of these results are doubtful; see the notes after them.", "structure": {"cell": {"a": 5.48, "c": 10.598}, "sites": [["Cs", "1a", 0, 0, 0], ["Fe", "1b", 0, 0, 0.5], ["Fe", "2d", "1/3", "2/3", 0.2775], ["Se", "2d", "1/3", "2/3", 0.7436], ["O", "6i", 0.4917, 0.5083, 0.8202], ["F", "6i", 0.1667, 0.8333, 0.3947]], "relaxed_in": "r²SCAN+U (U = 2.5 eV on Fe)", "starting_structure": "a calculated one from the Open Quantum Materials Database"}, "values": {"conductivity_W_per_m_K": null}, "ground_state": {"method": "r²SCAN+U", "program": "dft", "energy_above_hull_meV_per_atom": 0, "magnetic_order": "ferrimagnetic", "kind_of_order_is_decided_in_this_method": false}, "notes_on_the_results": {"notes": ["The conductivity isn't settled, since at 600 K the calculated widths of its phonons are on average 9.3% of their frequencies, and we trust this perturbation theory only up to 8%. Without four-phonon scattering, whose calculated rates are unsure once they are so high, the mean width would be 6.2%. The fitted force constants give no imaginary phonon.", "The solution itself came to 1.40 W/(m K), as a mean over directions. That and the figures below may be far off, and count as no values. In our tests, crystals that were too anharmonic mostly came out at 0.4 to 0.9 times their measured conductivities, but CuI at 4 times. The force constants were fitted to the forces in 78 randomly displaced supercells, with Born charges found by perturbation theory with PBEsol+U, on the crystal as relaxed in that, with a U of 3.5 eV on Fe.", "By direction, the solution came to 1.87 W/(m K) in the plane of a and b, and 0.46 along c.", "The heat capacity is 2.53 MJ/(m³ K). In displacements as large as classical thermal motion's, the cubic forces are 24% of the harmonic ones. The strongest bonds set that figure, which says little of a loosely held atom. Over all the modes, most of which carry little heat, the phonons' widths are on average 9.3% of their frequencies, and would be 6.2% without four-phonon scattering. Four-phonon collisions make 25% of the scattering of those that carry the heat.", "Half of the heat is carried by phonons below 78 cm⁻¹, and nine tenths below 288, in a spectrum that reaches 839 and whose widest gap runs from 607 to 671. Half is carried by free paths of over 2.4 nm, in modes that hold 2.2% of the heat capacity. Half is carried by phonons that are faster than 2.3 km/s, and half by those that live longer than 1.0 ps. These medians follow whichever modes still carry the heat, so more scattering can raise them. Those figures are of the mean over directions. In the worst one, half of the heat is carried by modes that hold 0.10% of the heat capacity, and the carriers' velocities have a median component that way of 1.7 km/s, and their lifetimes a median of 6.6 ps. In the best, those are 1.7%, 2.0 km/s and 0.91 ps.", "By frequency, in steps of 100 cm⁻¹ from zero, the shares of the heat are 62, 21, 8, 2, 1 and 2%, with 5% above 600. By branch, counted from the lowest at each wavevector, the first 6 carry 17, 15, 9, 3, 3 and 9%, and the other 48 together 45%.", "These are the 8 modes with the largest shares of the heat on this mesh of 405 wavevectors, each with its number of equivalent wavevectors, its frequency, speed and lifetime, and their joint share: branch 1 at q = (1/9, 0, 0), ×6, 20 cm⁻¹, 3.0 km/s, 9.7 ps, 4.8%; branch 3 at q = (1/9, 0, 0), ×6, 43 cm⁻¹, 3.8 km/s, 4.7 ps, 3.8%; branch 2 at q = (1/9, 0, 0), ×6, 25 cm⁻¹, 2.9 km/s, 7.7 ps, 3.5%; branch 2 at q = (1/9, 0, 1/5), ×6, 27 cm⁻¹, 2.5 km/s, 10 ps, 3.1%; branch 1 at q = (1/9, 0, 1/5), ×6, 22 cm⁻¹, 2.3 km/s, 11 ps, 2.7%; branch 1 at q = (0, 1/9, 1/5), ×6, 24 cm⁻¹, 2.5 km/s, 6.8 ps, 2.0%; branch 3 at q = (0, 1/9, 1/5), ×6, 45 cm⁻¹, 3.4 km/s, 3.7 ps, 2.0%; branch 1 at q = (1/9, 1/9, 1/5), ×12, 36 cm⁻¹, 2.5 km/s, 4.1 ps, 1.9%. The modes nearest Γ also stand for the longer waves that the mesh misses, so their shares, and those of the lowest frequencies, depend on the mesh. The four-phonon rates are sampled at random, so the lifetime and share of a mode that is scattered mostly that way can be far off.", "It would be 24% higher without four-phonon scattering, the same with one isotope of each element, and 2% lower by relaxation times, which treat every collision as resisting the flow. Tunnelling between modes gives 45% of it, or 0.63 W/(m K), which is left out of the shares of the heat above. Our own correction for the longest sound waves, which phono3py's mesh samples poorly, gives 6% of the conductivity. In grains of 100 nm, whose walls scatter every phonon, it is 1.34 W/(m K), or 96% as much. That includes 0.63 W/(m K) of tunnelling, which was calculated again with the walls' scattering added to the modes' widths. Of the heat in those grains, tunnelling aside, half is carried below 83 cm⁻¹ and nine tenths below 298, and the lowest three branches carry 36%. With tunnelling, the conductivity within such a grain is 1.79 W/(m K) along a, 1.79 along b and 0.43 along c. Tunnelling isn't calculated again for the mean values without four-phonon scattering and with one isotope of each element, but is held at 0.63 W/(m K).", "By the fitted force constants, the lowest optical mode at Γ is 36 cm⁻¹, moving the atoms mostly perpendicular to c, with 66% of its kinetic energy on F and 34% on O; and the lowest mode of the waves that double the cell, at A, is 26 cm⁻¹, moving the atoms mostly perpendicular to c, with 33% of its kinetic energy on Fe (21% on Fe2 and 11% on Fe1), 29% on Se, 22% on F and 17% on O. Under 40 cm⁻¹ the fit can be off by tens of cm⁻¹, and can hide a weak instability. A mode can be low because its atoms are heavy, so these shares needn't show which atom is held most loosely.", "At 600 K its phonons are strongly damped. Heat then also shifts their frequencies, which is left out, and can change the value by a third or more.", "A separate calculation of its harmonic spectrum, by frozen waves, found no imaginary mode at its own wavevectors.", "The remaining notes are on the crystal's structure and ground state.", "The magnetic order is undecided, since the lowest states are too close to rank with confidence."]}, "run_times": {"this_property": ["Drawing of randomly displaced supercells: 3 s on 4 vCPUs (AMD EPYC).", "r²SCAN+U single point, 82 runs (spin-polarised): from 10 s (54 atoms, 3 k-points) to 55 s (90 atoms, 2×2×2 k-mesh) on 16 vCPUs (AMD EPYC), summing to 30 min.", "PBEsol+U single point, 2 runs (18 atoms, spin-polarised): 16 s (75 k-points) and 26 s (196 k-points) on 4 vCPUs (AMD EPYC).", "PBEsol+U relaxation (18 atoms, 75 k-points, spin-polarised, 6 steps): 14 s on 16 vCPUs (AMD EPYC).", "PBEsol+U single point with band energies, 2 runs (18 atoms, 196 k-points, spin-polarised): 10 s (bands at 20 k-points) and 16 s (bands at 53 k-points) on 16 vCPUs (AMD EPYC).", "PBEsol+U DFPT permittivity and Born charges with their ground state (18 atoms, 75 k-points, further k-points of its own for the field's response, spin-polarised): 50 s on 16 vCPUs (AMD EPYC).", "phono3py and FourPhonon, phonon Boltzmann transport with three-phonon scattering and randomly sampled four-phonon processes, after a fit of force constants to given forces (18 atoms, 405 three-phonon q-points): 3.1 min on 16 vCPUs (AMD EPYC).", "Together these used 9.2 vCPU-hours."]}}